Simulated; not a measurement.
{"formula": "RbPu2Br5", "space_group": "I4/mcm", "property": "magnetic ground state among collinear orders", "method": {"name": "r²SCAN+rVV10", "program": "dft", "known_error": "On compounds of Ce, Yb and the actinides in our tests, it told rightly whether a magnet has a net moment or is an antiferromagnet in 29 of 41, and gave moments to 30 of 43 that have no magnetic order."}, "notes": ["The moments are spins alone, and a site's is that within a sphere whose radius is about 0.4 of its atom's shortest bond.", "The values with spin–orbit coupling rest on a further run, with no atom moved and the spins started along c. All the others leave it out. A small change in an actinide's spin doesn't show that the coupling matters little.", "The polarisation is averaged over about 0.1 eV.", "A partly filled 5f shell has several states in r²SCAN, and a calculation can end in one that is up to 0.1 eV per atom above the lowest, with another gap and another ranking of the magnetic orders. In our tests, r²SCAN's volumes for metals with moments on plutonium ran from 6% too small to 10% too large. In our tests, r²SCAN put plutonium's dihalides, Pu₂Cl₅ and Pu₂Br₅ 50 to 150 meV per atom below mixtures of the metal and the trihalide. That is doubtful, since a study of the phase diagram of Pu and PuCl₃ found no lower chloride (Los Alamos report LADC-5728).", "The moments on plutonium are the spins alone, without the orbital moment, which opposes the spin and is usually as large or larger. The real moments on plutonium, and their order, may be quite different, and in many such metals they vanish. With five 5f electrons plutonium's real moment is about 1 μB at most, and with six it is zero, so a larger spin here doesn't mean a larger real moment.", "Without a U, r²SCAN+rVV10 can turn an insulating oxide or halide with moments into a metal.", "r²SCAN+rVV10 can give a metal moments that are too large, or that the real one lacks, and can choose the wrong order."], "caution": "Some of these results are doubtful; see the notes after them.", "values": {"magnetic_order": "ferromagnetic", "kind_of_order_is_decided_in_this_method": false, "net_moment_μB_per_formula_unit": 12.0, "magnetisation_T": 0.58, "site_moments_μB": {"Pu": 5.49}, "spin_polarisation_at_fermi_level_percent": 100, "whole_band_gap_of_the_insulating_spin_eV": 5.14, "with_spin_orbit": {"sizes_of_spin_moments_μB": {"Pu": 5.31}, "net_spin_moment_μB_per_formula_unit": 11.73}, "without_it_on_the_same_k_points": {"sizes_of_spin_moments_μB": {"Pu": 5.49}, "net_spin_moment_μB_per_formula_unit": 12.0}, "list_of_orders": [{"order": "parallel spins", "energy_meV_per_magnetic_atom": 0}, {"order": "spins opposed in none of the Pu–Pu pairs at 3.37 Å, none at 4.43 Å, none at 6.27 Å and all at 7.65 Å", "energy_meV_per_magnetic_atom": 0.4}, {"order": "spins opposed in none of the Pu–Pu pairs at 3.37 Å, half at 4.43 Å, all at 6.27 Å and all at 7.65 Å", "energy_meV_per_magnetic_atom": 12.1}, {"order": "spins opposed in none of the Pu–Pu pairs at 3.37 Å, half at 4.43 Å, all at 6.27 Å and none at 7.65 Å", "energy_meV_per_magnetic_atom": 12.3}]}, "structure": {"cell": {"a": 8.178, "c": 14.54}, "sites": [["Rb", "4a", 0, 0, 0.25], ["Pu", "8h", 0.1456, 0.6456, 0], ["Br", "4c", 0, 0, 0], ["Br", "16l", 0.1532, 0.6532, 0.3646]], "relaxed_in": "r²SCAN+rVV10", "starting_structure": "a calculated one from the Alexandria database"}, "ground_state": {"method": "r²SCAN+rVV10", "program": "dft", "energy_above_hull_meV_per_atom": 0}, "notes_on_the_results": {"notes": ["By their coarse meshes of k-points, the list's energies can be several meV off.", "The magnetic order is undecided, since the lowest states are too close to rank with confidence. One of them has opposed spins and no net moment, and the values are for another. The pairs that Br bridges at over 140° are Pu–Br–Pu at 6.27 Å (180°).", "This is the lowest state found from ten collinear starts. The list's distances and energies, per Pu, are from rougher runs with fewer k-points, on the structure relaxed from parallel spins. With the full k-points, and relaxed only where that promised a gain, the best other state lies 0.4 meV per Pu higher. The list leaves out further states, from +57 up.", "It is a half-metal, with its gap in the minority spin. DFT can miss strong correlation in the 5f bands of plutonium, so the real states at the Fermi level may be quite different."]}}